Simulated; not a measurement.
{"formula": "I", "space_group": "Cmce", "property": "sound speeds, the Debye temperature, and rough estimates of the thermal conductivity", "method": {"name": "Christoffel's equation for sound, starting from the crystal as relaxed in PBE", "program": "dft", "in_general": "The elastic constants, from strained cells in the ground state's own method, give the speeds and the Debye temperature. Cahill's model gives the conductivity of a glass, and Slack's formula a rough one for the crystal, with no scattering calculated and the anharmonicity guessed from Poisson's ratio. In our test on 51 measured crystals, with r²SCAN's elastic constants, Slack's was typically off by a factor of 2.6, either way. The ground state's own program gives the stresses. Our own scripts fit the elastic constants to them, and apply the published formulas."}, "caution": "Some of these results are doubtful; see the notes after them.", "structure": {"cell": {"a": 9.093, "b": 4.615, "c": 9.824}, "sites": [["I", "8f", 0, 0.1596, 0.122]], "relaxed_in": "PBE", "starting_structure": "a measured one from the Crystallography Open Database"}, "values": {"longitudinal_sound_speed_of_a_polycrystal_in_km/s": null, "shear_sound_speed_of_a_polycrystal_in_km/s": null, "Debye_mean_of_the_sound_speeds_in_km/s": null, "highest_sound_speed_in_any_direction_in_km/s": null, "lowest_sound_speed_in_any_direction_in_km/s": null, "acoustic_impedance_of_a_polycrystal_in_MRayl": null, "Debye_temperature_from_the_elastic_constants_in_K": null, "least_lattice_thermal_conductivity_at_300_K_by_Cahill's_model_in_W/(m_K)": null, "lattice_thermal_conductivity_at_300_K_by_Slack's_formula_in_W/(m_K)": null}, "notes_on_the_results": {"notes": ["Sound, from the elastic constants by the DFT code's PBE: there are no speeds to give.", "Elastic constants in GPa (atoms relaxed under strains of about 1%, x along a and y in the plane of a and b): C₁₁ = 1.3, C₁₂ = 0.3, C₁₃ = −0.1, C₂₂ = 15.0, C₂₃ = 14.3, C₃₃ = 29.7, C₄₄ = 18.8, C₅₅ = 0.2, C₆₆ = 0.5.", "Hill's mean would give a bulk modulus of 4.7 GPa and a shear modulus of 3.3 GPa. Those may be far off, and don't count as results, since the strain ε₆ costs too little to tell whether the crystal is mechanically stable."], "on_the_method": {"caveats": ["Its layers, chains or molecules are all but unbound in this functional, so its volume probably depends on where the relaxation stopped."]}}, "run_times": {"this_calculation": ["PBE relaxation in a fixed cell for the elastic constants, 7 runs (4 atoms, 120 k-points): from 3 s (1 step) to 30 s (3 steps) on 4 vCPUs (Intel Xeon), summing to 1.8 min."]}}